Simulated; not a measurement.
{"formula": "BaGaAlTe4", "space_group": "P4/nbm", "property": "point defect", "of": {"defect": "Ga vacancy"}, "method": {"name": "HSE06 supercell at one k-point, with the atoms held where r²SCAN+rVV10 left them after a search in PBEsol, and corrected for its size", "program": "VASP 6.6.1, with our DFT code for the band gap and the permittivities, and pydefect 0.10.1 for the correction", "known_error": "This sort of defect wasn't checked systematically, but donors' levels deeper than 0.1 eV were 0.3 eV from measured ones on average, and anion vacancies' 0.5 eV; it binds localised holes less deeply than our study in r²SCAN, by up to 2 eV in the widest gaps."}, "notes": ["Charges from +3 to −3 were calculated, in a supercell of 56 atoms whose images lie 13.4 Å apart. There, at one mean-value k-point, away from Γ, VASP relaxed 42 defect structures with PBEsol, and then, with r²SCAN+rVV10, the best at each charge that the defect held. A relaxation stops, often at its first step in the second functional, once it is predicted to gain under 4 meV more in the first or 8 meV in the second, and that gain is counted. One that runs out of steps may have up to 50 meV left. The size correction (after Kumagai and Oba) uses a static permittivity of 9.3 to 11.8 by axis.", "The remaining notes are on the crystal's structure and ground state.", "The gap in r²SCAN+rVV10 is typically 20 to 30% too narrow, by our tests.", "With spin–orbit coupling a gap in r²SCAN+rVV10 is usually too narrow, so it needn't be nearer the real one than the gap without."], "caution": "Some of these results are doubtful; see the notes after them.", "structure": {"origin_choice": 2, "cell": {"a": 8.511, "c": 6.724}, "sites": [["Ba", "2a", 0.25, 0.25, 0], ["Ga", "2c", 0.75, 0.25, 0], ["Al", "2d", 0.75, 0.25, 0.5], ["Te", "8m", 0.0812, 0.9188, 0.2525]], "relaxed_in": "r²SCAN+rVV10", "starting_structure": "a calculated one, made by putting other elements into a structure from the Materials Project or the Crystallography Open Database and relaxing it with the learned potential PET-OMat"}, "values": {}, "ground_state": {"method": "r²SCAN+rVV10", "program": "our DFT code", "energy_above_hull_meV_per_atom": 0, "magnetic_order": "none"}, "notes_on_the_results": {"notes": ["VASP then ran HSE06 on six of the defect's structures and on the perfect cell, with the atoms held. Those are the states that were stable in r²SCAN or might become so, and the hybrid hasn't tested any other charge. The valence-band top is the perfect cell's highest level, moved by r²SCAN's step from its k-point to the true top, and the gap of 1.7 eV is HSE06's by our DFT code. These values leave out spin–orbit coupling, which narrows the ground state's gap by 0.25 eV.", "Its levels in HSE06 aren't settled, since not every run finished soundly.", "Counting from the valence-band top, the study from r²SCAN+rVV10's energies, in the same gap, has (+2/+1) at 0.33 eV; (+1/−1) at 0.74 eV; (−1/−2) unsettled at 1.23 eV. That study's energy at a charge of −2 isn't plain r²SCAN's, whose self-interaction tends to spread a carrier. The trapped hole's energy is taken from its orbital, as calculated in the same structure without that carrier.", "These further numbers aren't settled. By HSE06's own states, at +2, +1, −1, −2 and −3, (+2/+1) lies 0.40 eV above the valence-band top, (+1/−1) lies 0.82 eV above the valence-band top, the metastable (−2/−3) lies 0.09 eV below the conduction-band bottom and (−1/−3) lies 0.03 eV below the conduction-band bottom."]}, "run_times": {"this_property": ["Our DFT code, r²SCAN single point, 2 runs (14 atoms): 13 s (24 k-points) and 21 s (72 k-points) on 4 vCPUs (AMD EPYC).", "Our DFT code, r²SCAN single point with band energies (14 atoms, 24 k-points, bands at 34 k-points): 16 s on 16 vCPUs (AMD EPYC).", "Our DFT code, r²SCAN single point with band energies, 2 runs (14 atoms, 24 k-points): 19 s (bands at 11 k-points) and 19 s (bands at 8 k-points) on 4 vCPUs (AMD EPYC).", "Our DFT code, HSE06 single point with band energies (14 atoms, 36 k-points, bands at 1 k-point): 3.0 min on 16 vCPUs (AMD EPYC).", "Our DFT code, r²SCAN single point with band energies (14 atoms, 54 k-points, bands at 4 k-points): 16 s on 4 vCPUs (AMD EPYC).", "Our DFT code, r²SCAN DFPT Γ-point phonons, permittivity and Born charges with their ground state (14 atoms, 54 k-points, further k-points of its own for the field's response): 78 s on 16 vCPUs (AMD EPYC).", "pydefect, finite-size charge corrections, 56 runs: 2 to 5 s each on 4 vCPUs, summing to 2.5 min.", "Its runs, timed or not, include those on the perfect crystal, and the semilocal search for the defect's structures."]}}